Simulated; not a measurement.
{"formula": "V5S4", "space_group": "I4/m", "property": "vacancy", "of": {"defect": "S vacancy", "charge": 0}, "method": {"name": "r²SCAN supercell, relaxed in a fixed cell", "program": "dft", "known_error": "In 25 pure metals the vacancy's energy was 0.3 eV from the measured one on average and up to 1.1 eV off; no alloy or metallic compound was checked, and of magnetic compounds only two oxides, whose O vacancies were 0.3 and 0.9 eV too high."}, "notes": ["It is in an antiferromagnetic supercell of 54 atoms that repeats every 9.6 Å.", "In the compound the chemical potential of S is at most its element's, and wherever it is lower, the vacancy costs less by as much.", "The remaining notes are on the crystal's structure and ground state.", "r²SCAN can give a metal moments that are too large, or that the real one lacks, and can choose the wrong order."], "values": {"formation_energy_with_its_atom_put_in_its_element_eV": 4.0, "the_same_with_no_atom_moved_eV": 4.09, "element_as": "orthorhombic S₈ (space group Fddd)", "change_of_net_moment_muB": 1.0}, "structure": {"cell": {"a": 9.061, "c": 3.248}, "sites": [["V", "2a", 0, 0, 0], ["V", "8h", 0.3017, 0.3799, 0], ["S", "8h", 0.0641, 0.2697, 0]], "relaxed_in": "r²SCAN", "starting_structure": "a measured one from the Crystallography Open Database"}, "ground_state": {"method": "r²SCAN", "program": "dft", "energy_above_hull_meV_per_atom": 96, "magnetic_order": "antiferromagnetic"}, "notes_on_the_results": {"notes": ["Relaxing moves the nearest atoms: 6 V by between 0.07 Å inwards and 0.04 Å outwards.", "A learned potential (PET-OMat) gave DFT its first guess, and found no other low minimum by pushing the atoms around this vacancy."]}, "run_times": {"this_property": ["The learned potential PET-OMat, relaxations of a supercell with a vacancy (53 atoms, 1 defect position): 21 s on 16 vCPUs (Intel Xeon).", "r²SCAN relaxation in a fixed cell, 2 runs (3×3×3 k-mesh, spin-polarised): 2.3 min (53 atoms, 5 steps) and 2.6 min (54 atoms, 4 steps) on 16 vCPUs.", "r²SCAN single point, 2 runs (spin-polarised): 46 s (18 atoms, 630 k-points) and 1.7 min (53 atoms, 3×3×3 k-mesh) on 16 vCPUs (AMD EPYC).", "r²SCAN single point (18 atoms, 81 k-points, spin-polarised): 26 s on 4 vCPUs (AMD EPYC).", "r²SCAN single point (53 atoms, 210 k-points, spin-polarised): 5.6 min on 32 vCPUs (AMD EPYC).", "Together these used 5.1 vCPU-hours.", "Its runs, timed or not, include those on the perfect crystal, but not any shared ones behind its element's energy."]}}